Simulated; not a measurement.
{"formula": "YIrC", "space_group": "P4_2/mmc", "property": "electric field gradients and quadrupole couplings", "method": {"name": "r²SCAN", "program": "dft", "known_error": "These runs use the DFT code's usual PAW data, as the ground state did."}, "notes": ["The gradients are for atoms at rest. Vzz is the tensor's principal value of largest size. A coupling is the size of eQVzz/h, for the isotope's tabulated quadrupole moment Q (Stone, IAEA, INDC(NDS)-0833, 2021).", "Spin–orbit coupling is left out, which can move the gradients at and beside Ir. In our tests it moved some heavy elements' by next to nothing, and Bi's in Bi₂Se₃ by over half.", "The gradients are those of the magnetic state, whose order, uneven filling of the orbitals or slight distortion can give a site a gradient or an asymmetry that the structure's symmetry forbids. Where it makes a site's atoms differ, the largest is given. An NQR line leaves out the hyperfine field of that order, which would split it."], "caution": "Some of these results are doubtful; see the notes after them.", "structure": {"cell": {"a": 3.824, "c": 6.79}, "sites": [["Y", "2e", 0, 0, 0.25], ["Ir", "2b", 0.5, 0.5, 0], ["C", "2c", 0, 0.5, 0]], "relaxed_in": "r²SCAN", "starting_structure": "a guess, made by putting other elements into another crystal's structure, and relaxing or resizing it with learned potentials"}, "values": {"sites": {"Y": {"Vzz_1e21_V_per_m2": 0.47, "asymmetry": 0.0}, "Ir": {"Vzz_1e21_V_per_m2": -73.9, "asymmetry": 0.15, "Vzz_axis": "at right angles to c (towards a neighbouring C)", "isotope": "191Ir", "quadrupole_coupling_size_MHz": 1459, "highest_NQR_line_MHz": 732}, "C": {"Vzz_1e21_V_per_m2": -4.0, "asymmetry": 0.07}}}, "ground_state": {"method": "r²SCAN", "program": "dft", "energy_above_hull_meV_per_atom": 21, "magnetic_order": "ferromagnetic", "kind_of_order_is_decided_in_this_method": false}, "notes_on_the_results": {"notes": ["Among the atoms of Ir, Vzz lies along 2 different directions.", "By Löwdin's projections in the DFT code, Ir's d orbitals hold 7.77 electrons, and dxy + dx²−y² − (dxz + dyz)/2 − dz² is +0.70, with z along the axis of Vzz. These counts move charge from anions to cations, so they compare only between sites with like neighbours, and to about 0.03 electron. A positive imbalance makes Vzz more positive, but uneven p orbitals, which aren't counted, often outweigh it.", "The gradient at Ir is less sure than the known error says.", "At Y and C, a coarser mesh of k-points may change the gradient by up to a quarter, or by 0.04 × 10²¹ V/m² where it is small.", "The remaining notes are on the crystal's structure and ground state.", "The magnetic order is undecided, since the lowest states are too close to rank with confidence. DFT often gives a metal weak moments that the real one lacks, so this one's may not be real."]}, "run_times": {"this_property": ["r²SCAN single point with electric field gradients (6 atoms, 3,872 k-points, spin-polarised): 88 s on 4 vCPUs (Intel Xeon).", "r²SCAN single point with electric field gradients on a coarser k-mesh as a check (6 atoms, 1,960 k-points, spin-polarised): 33 s on 4 vCPUs (Intel Xeon).", "r²SCAN single point (6 atoms, 810 k-points, spin-polarised): 35 s on 4 vCPUs (AMD EPYC).", "Together these used 10 vCPU-minutes."]}}